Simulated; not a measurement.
{"formula": "SeO2", "space_group": "P4_2/mbc", "property": "shifts of the vibrations at Γ with pressure", "method": {"name": "harmonic modes at Γ, from force constants by displacements in r²SCAN+rVV10, in cells with 2% less and more volume, with the shape and atoms relaxed", "program": "The DFT code, with our own scripts for the modes and their slopes", "known_error": "In our tests on 14 insulators without moments, half of 62 measured slopes, all under 10 cm⁻¹ per GPa, were met within 0.4, and nine in ten within 1.1."}, "notes": ["A Grüneisen parameter is −d ln ν/d ln V, and a slope is that times the frequency over the bulk modulus, both at zero pressure and 0 K.", "Under 50 cm⁻¹ neither a Grüneisen parameter nor a slope counts as a value, since a small error in the forces can change them much.", "In our tests, two codes' Grüneisen parameters differed by up to 0.15 for lines above 170 cm⁻¹, and mostly by up to 0.4 for those from 90 to 150, and none under 90 was compared. For a line near 90 cm⁻¹ that pressure softens fast, they were −5.9 and −4.4.", "Polar modes are taken at their transverse frequencies.", "The remaining notes are on the crystal's structure and ground state.", "The gap in r²SCAN+rVV10 is typically 20 to 30% too narrow, by our tests."], "values": {"highest_mode_slope_cm-1_per_GPa": -1.4, "highest_mode_gruneisen_parameter": -0.04, "least_gruneisen_parameter_of_modes_from_50_cm-1": -0.26, "modes": [{"frequency_cm-1": 49, "symmetry": "Eg", "allowed_in": "Raman", "gruneisen_parameter": null, "slope_cm-1_per_GPa": null, "kinetic_energy_and_motion": "Se 75%, O 25%"}, {"frequency_cm-1": 52, "symmetry": "B1g", "allowed_in": "Raman", "gruneisen_parameter": 2.9, "slope_cm-1_per_GPa": 5.4, "kinetic_energy_and_motion": "Se 70%, O 30%"}, {"frequency_cm-1": 58, "symmetry": "B1u", "allowed_in": "neither Raman nor infrared", "gruneisen_parameter": 0.7, "slope_cm-1_per_GPa": 1.5, "kinetic_energy_and_motion": "Se 70%, O 30%"}, {"frequency_cm-1": 62, "symmetry": "A1g", "allowed_in": "Raman", "gruneisen_parameter": 2.8, "slope_cm-1_per_GPa": 6.1, "kinetic_energy_and_motion": "Se 76%, O 24%"}, {"frequency_cm-1": 95, "symmetry": "Eu", "allowed_in": "infrared", "gruneisen_parameter": 1.7, "slope_cm-1_per_GPa": 5.7, "kinetic_energy_and_motion": "O 51%, Se 49%"}, {"frequency_cm-1": 101, "symmetry": "A2g", "allowed_in": "neither Raman nor infrared", "gruneisen_parameter": 2.4, "slope_cm-1_per_GPa": 8.6, "kinetic_energy_and_motion": "Se 64%, O 36%"}, {"frequency_cm-1": 108, "symmetry": "B1u", "allowed_in": "neither Raman nor infrared", "gruneisen_parameter": 1.9, "slope_cm-1_per_GPa": 7.0, "kinetic_energy_and_motion": "O 88%"}, {"frequency_cm-1": 118, "symmetry": "Eg", "allowed_in": "Raman", "gruneisen_parameter": 1.9, "slope_cm-1_per_GPa": 7.9, "kinetic_energy_and_motion": "O 99%"}, {"frequency_cm-1": 120, "symmetry": "B2g", "allowed_in": "Raman", "gruneisen_parameter": 1.9, "slope_cm-1_per_GPa": 8.1, "kinetic_energy_and_motion": "Se 75%, O 25%"}, {"frequency_cm-1": 135, "symmetry": "B1g", "allowed_in": "Raman", "gruneisen_parameter": 1.9, "slope_cm-1_per_GPa": 9.1, "kinetic_energy_and_motion": "Se 59%, O 41%"}, {"frequency_cm-1": 136, "symmetry": "Eu", "allowed_in": "infrared", "gruneisen_parameter": 1.7, "slope_cm-1_per_GPa": 8.1, "kinetic_energy_and_motion": "Se 74%, O 26%"}, {"frequency_cm-1": 139, "symmetry": "A2u", "allowed_in": "infrared", "gruneisen_parameter": 2.3, "slope_cm-1_per_GPa": 11.2, "kinetic_energy_and_motion": "O 100%"}, {"frequency_cm-1": 168, "symmetry": "A2g", "allowed_in": "neither Raman nor infrared", "gruneisen_parameter": 1.8, "slope_cm-1_per_GPa": 10.4, "kinetic_energy_and_motion": "Se 80%, O 20%"}, {"frequency_cm-1": 177, "symmetry": "Eu", "allowed_in": "infrared", "gruneisen_parameter": 1.85, "slope_cm-1_per_GPa": 11.5, "kinetic_energy_and_motion": "Se 54%, O 46%"}, {"frequency_cm-1": 193, "symmetry": "A1u", "allowed_in": "neither Raman nor infrared", "gruneisen_parameter": 0.72, "slope_cm-1_per_GPa": 4.9, "kinetic_energy_and_motion": "Se 73%, O 27%"}, {"frequency_cm-1": 194, "symmetry": "Eg", "allowed_in": "Raman", "gruneisen_parameter": 0.67, "slope_cm-1_per_GPa": 4.5, "kinetic_energy_and_motion": "Se 76%, O 24%"}, {"frequency_cm-1": 197, "symmetry": "B2u", "allowed_in": "neither Raman nor infrared", "gruneisen_parameter": 0.76, "slope_cm-1_per_GPa": 5.2, "kinetic_energy_and_motion": "Se 78%, O 22%"}, {"frequency_cm-1": 209, "symmetry": "A1g", "allowed_in": "Raman", "gruneisen_parameter": 1.18, "slope_cm-1_per_GPa": 8.6, "kinetic_energy_and_motion": "Se 64%, O 36%"}, {"frequency_cm-1": 212, "symmetry": "B2g", "allowed_in": "Raman", "gruneisen_parameter": 1.97, "slope_cm-1_per_GPa": 14.5, "kinetic_energy_and_motion": "Se 69%, O 31%"}, {"frequency_cm-1": 248, "symmetry": "Eg", "allowed_in": "Raman", "gruneisen_parameter": 0.26, "slope_cm-1_per_GPa": 2.3, "kinetic_energy_and_motion": "O 97%"}, {"frequency_cm-1": 257, "symmetry": "A1u", "allowed_in": "neither Raman nor infrared", "gruneisen_parameter": 0.33, "slope_cm-1_per_GPa": 2.9, "kinetic_energy_and_motion": "O 97%"}, {"frequency_cm-1": 262, "symmetry": "B2u", "allowed_in": "neither Raman nor infrared", "gruneisen_parameter": 0.5, "slope_cm-1_per_GPa": 4.6, "kinetic_energy_and_motion": "O 100%"}, {"frequency_cm-1": 268, "symmetry": "Eu", "allowed_in": "infrared", "gruneisen_parameter": 0.35, "slope_cm-1_per_GPa": 3.3, "kinetic_energy_and_motion": "O 64%, Se 36%"}, {"frequency_cm-1": 270, "symmetry": "A2u", "allowed_in": "infrared", "gruneisen_parameter": 0.16, "slope_cm-1_per_GPa": 1.5, "kinetic_energy_and_motion": "O 75%, Se 25%"}, {"frequency_cm-1": 280, "symmetry": "B1g", "allowed_in": "Raman", "gruneisen_parameter": 0.33, "slope_cm-1_per_GPa": 3.3, "kinetic_energy_and_motion": "O 67%, Se 33%"}, {"frequency_cm-1": 287, "symmetry": "Eu", "allowed_in": "infrared", "gruneisen_parameter": 0.18, "slope_cm-1_per_GPa": 1.9, "kinetic_energy_and_motion": "O 55%, Se 45%"}, {"frequency_cm-1": 291, "symmetry": "A1g", "allowed_in": "Raman", "gruneisen_parameter": 0.76, "slope_cm-1_per_GPa": 7.7, "kinetic_energy_and_motion": "O 80%, Se 20%"}, {"frequency_cm-1": 291, "symmetry": "Eg", "allowed_in": "Raman", "gruneisen_parameter": 0.4, "slope_cm-1_per_GPa": 4.0, "kinetic_energy_and_motion": "O 83%, Se 17%"}, {"frequency_cm-1": 294, "symmetry": "B2g", "allowed_in": "Raman", "gruneisen_parameter": 0.79, "slope_cm-1_per_GPa": 8.1, "kinetic_energy_and_motion": "O 84%, Se 16%"}, {"frequency_cm-1": 312, "symmetry": "B1u", "allowed_in": "neither Raman nor infrared", "gruneisen_parameter": 0.52, "slope_cm-1_per_GPa": 5.7, "kinetic_energy_and_motion": "O 86%"}, {"frequency_cm-1": 337, "symmetry": "A2g", "allowed_in": "neither Raman nor infrared", "gruneisen_parameter": 0.77, "slope_cm-1_per_GPa": 9.0, "kinetic_energy_and_motion": "O 95%"}, {"frequency_cm-1": 342, "symmetry": "Eu", "allowed_in": "infrared", "gruneisen_parameter": 0.58, "slope_cm-1_per_GPa": 7.0, "kinetic_energy_and_motion": "O 90%"}, {"frequency_cm-1": 357, "symmetry": "B1g", "allowed_in": "Raman", "gruneisen_parameter": 0.55, "slope_cm-1_per_GPa": 6.8, "kinetic_energy_and_motion": "O 84%, Se 16%"}, {"frequency_cm-1": 357, "symmetry": "A2g", "allowed_in": "neither Raman nor infrared", "gruneisen_parameter": 0.67, "slope_cm-1_per_GPa": 8.4, "kinetic_energy_and_motion": "O 75%, Se 25%"}, {"frequency_cm-1": 494, "symmetry": "B1u", "allowed_in": "neither Raman nor infrared", "gruneisen_parameter": 0.53, "slope_cm-1_per_GPa": 9.1, "kinetic_energy_and_motion": "O 95%; stretches Se–O"}, {"frequency_cm-1": 500, "symmetry": "Eg", "allowed_in": "Raman", "gruneisen_parameter": 0.52, "slope_cm-1_per_GPa": 9.1, "kinetic_energy_and_motion": "O 96%; stretches Se–O"}, {"frequency_cm-1": 504, "symmetry": "A2u", "allowed_in": "infrared", "gruneisen_parameter": 0.52, "slope_cm-1_per_GPa": 9.2, "kinetic_energy_and_motion": "O 97%; stretches Se–O"}, {"frequency_cm-1": 521, "symmetry": "Eg", "allowed_in": "Raman", "gruneisen_parameter": 0.36, "slope_cm-1_per_GPa": 6.5, "kinetic_energy_and_motion": "O 77%, Se 23%; stretches Se–O"}, {"frequency_cm-1": 526, "symmetry": "A1u", "allowed_in": "neither Raman nor infrared", "gruneisen_parameter": 0.44, "slope_cm-1_per_GPa": 8.1, "kinetic_energy_and_motion": "O 76%, Se 24%; stretches Se–O"}, {"frequency_cm-1": 532, "symmetry": "B2u", "allowed_in": "neither Raman nor infrared", "gruneisen_parameter": 0.45, "slope_cm-1_per_GPa": 8.4, "kinetic_energy_and_motion": "O 78%, Se 22%; stretches Se–O"}, {"frequency_cm-1": 599, "symmetry": "Eu", "allowed_in": "infrared", "gruneisen_parameter": 0.33, "slope_cm-1_per_GPa": 6.9, "kinetic_energy_and_motion": "O 76%, Se 24%; stretches Se–O"}, {"frequency_cm-1": 603, "symmetry": "A1g", "allowed_in": "Raman", "gruneisen_parameter": 0.37, "slope_cm-1_per_GPa": 7.9, "kinetic_energy_and_motion": "O 76%, Se 24%; stretches Se–O"}, {"frequency_cm-1": 621, "symmetry": "B2g", "allowed_in": "Raman", "gruneisen_parameter": 0.41, "slope_cm-1_per_GPa": 8.9, "kinetic_energy_and_motion": "O 75%, Se 25%; stretches Se–O"}, {"frequency_cm-1": 690, "symmetry": "B1g", "allowed_in": "Raman", "gruneisen_parameter": 0.22, "slope_cm-1_per_GPa": 5.4, "kinetic_energy_and_motion": "O 92%; stretches Se–O"}, {"frequency_cm-1": 704, "symmetry": "Eu", "allowed_in": "infrared", "gruneisen_parameter": 0.17, "slope_cm-1_per_GPa": 4.1, "kinetic_energy_and_motion": "O 92%; stretches Se–O"}, {"frequency_cm-1": 752, "symmetry": "A2g", "allowed_in": "neither Raman nor infrared", "gruneisen_parameter": 0.15, "slope_cm-1_per_GPa": 4.0, "kinetic_energy_and_motion": "O 88%; stretches Se–O"}, {"frequency_cm-1": 874, "symmetry": "A1g", "allowed_in": "Raman", "gruneisen_parameter": -0.26, "slope_cm-1_per_GPa": -7.8, "kinetic_energy_and_motion": "O 84%, Se 16%; stretches Se–O"}, {"frequency_cm-1": 892, "symmetry": "Eu", "allowed_in": "infrared", "gruneisen_parameter": -0.17, "slope_cm-1_per_GPa": -5.3, "kinetic_energy_and_motion": "O 86%; stretches Se–O"}, {"frequency_cm-1": 901, "symmetry": "B1g", "allowed_in": "Raman", "gruneisen_parameter": -0.16, "slope_cm-1_per_GPa": -5.0, "kinetic_energy_and_motion": "O 87%; stretches Se–O"}, {"frequency_cm-1": 903, "symmetry": "A2g", "allowed_in": "neither Raman nor infrared", "gruneisen_parameter": -0.11, "slope_cm-1_per_GPa": -3.5, "kinetic_energy_and_motion": "O 86%; stretches Se–O"}, {"frequency_cm-1": 937, "symmetry": "B2g", "allowed_in": "Raman", "gruneisen_parameter": -0.06, "slope_cm-1_per_GPa": -1.9, "kinetic_energy_and_motion": "O 85%, Se 15%; stretches Se–O"}, {"frequency_cm-1": 937, "symmetry": "Eu", "allowed_in": "infrared", "gruneisen_parameter": -0.04, "slope_cm-1_per_GPa": -1.4, "kinetic_energy_and_motion": "O 85%, Se 15%; stretches Se–O"}], "bulk_modulus_GPa": 29, "percent_change_of_axes_for_1_percent_of_volume": {"a": 0.43, "c": 0.15}}, "structure": {"cell": {"a": 8.283, "c": 5.065}, "sites": [["Se", "8h", 0.1352, 0.207, 0], ["O", "8g", 0.3622, 0.8622, 0.25], ["O", "8h", 0.0586, 0.8278, 0]], "relaxed_in": "r²SCAN+rVV10", "starting_structure": "a measured one from the Crystallography Open Database"}, "ground_state": {"method": "r²SCAN+rVV10", "program": "dft", "energy_above_hull_meV_per_atom": 0, "magnetic_order": "none"}, "notes_on_the_results": {"notes": ["A separate calculation of its harmonic spectrum, by frozen waves, found no imaginary mode at its own wavevectors."]}, "run_times": {"this_property": ["r²SCAN+rVV10 relaxation in a fixed cell, 5 runs (24 atoms, 128 k-points): from 9 s (1 step) to 32 s (7 steps) on 16 vCPUs (AMD EPYC), summing to 91 s.", "r²SCAN+rVV10 finite-difference Γ-point phonons with their ground state, 3 runs (24 atoms, 24 k-points): 53 to 63 s each on 16 vCPUs (AMD EPYC), summing to 2.9 min.", "Together these used 70 vCPU-minutes."]}}